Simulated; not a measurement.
{"formula": "Sc4Ir3Pd", "space_group": "P4/mmm", "property": "Bader charges", "method": {"name": "r²SCAN, with Bader's analysis of the density", "program": "our DFT code", "known_error": "In our tests on over 100 crystals, our DFT code's and VASP's mean charges of an element differed by 0.01 e in the median, and by about 0.3 e at most, in perchlorates, where our DFT code's match a calculation with all the electrons."}, "notes": ["Sites are numbered by element in the order of the structure's list, and are given only where an element's atoms differ by 0.05 e or more.", "A Bader charge is not an oxidation state: in a salt it's usually smaller, and in an alloy it also counts how the atoms share the space.", "Our own script averages the atoms' charges, and gives any maximum of the density on a bond between two like atoms of a non-metal or metalloid to those atoms.", "Electrons between the atoms, as in an electride, count as an atom's unless the density has a maximum there.", "The values leave out spin–orbit coupling."], "values": {"mean_charges_e": {"Sc": 1.63, "Ir": -1.77, "Pd": -1.2}, "charges_of_unlike_sites_e": {"Ir1": -1.65, "Ir2": -1.87, "Ir3": -1.79}, "mean_basin_volumes_Å3": {"Sc": 9.8, "Ir": 24.8, "Pd": 21.4}}, "structure": {"cell": {"a": 4.52, "c": 6.601}, "sites": [["Sc", "4i", 0, 0.5, 0.2479], ["Ir", "1a", 0, 0, 0], ["Ir", "1b", 0, 0, 0.5], ["Ir", "1c", 0.5, 0.5, 0], ["Pd", "1d", 0.5, 0.5, 0.5]], "relaxed_in": "r²SCAN", "starting_structure": "a calculated one from the Alexandria database"}, "ground_state": {"method": "r²SCAN", "program": "our DFT code", "energy_above_hull_meV_per_atom": 6, "magnetic_order": "none"}, "run_times": {"this_property": ["Our DFT code, r²SCAN single point with Bader charges (8 atoms, 640 k-points): 23 s on 4 vCPUs (AMD EPYC)."]}}